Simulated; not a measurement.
{"formula": "CsRb2TlCl4", "space_group": "P2/m", "property": "electric field gradients and quadrupole couplings", "method": {"name": "r²SCAN+rVV10", "program": "dft", "known_error": "In our tests on 74 crystals, 83 quadrupole couplings of various elements lay typically 10% from the measured ones, and within 25% four times in five, though small ones can be far off."}, "notes": ["The gradients are for atoms at rest. Vzz is the tensor's principal value of largest size. A coupling is the size of eQVzz/h, for the isotope's tabulated quadrupole moment Q (Stone, IAEA, INDC(NDS)-0833, 2021). A site's number counts its element's sites in the structure's order.", "Spin–orbit coupling is left out, which can move the gradients at and beside Tl. In our tests it moved some heavy elements' by next to nothing, and Bi's in Bi₂Se₃ by over half.", "We haven't compared a gradient at Tl with measurement, so the known error doesn't cover it.", "The remaining notes are on the crystal's structure and ground state.", "Without spin–orbit coupling, the gap in r²SCAN+rVV10 of a halide of Tl or Pb is typically about 10% too narrow.", "With spin–orbit coupling a gap in r²SCAN+rVV10 is usually too narrow, so it needn't be nearer the real one than the gap without."], "caution": "Some of these results are doubtful; see the notes after them.", "structure": {"cell": {"a": 8.059, "b": 4.658, "c": 8.1, "beta": 109.34}, "sites": [["Cs", "1a", 0, 0, 0], ["Rb", "1f", 0, 0.5, 0.5], ["Rb", "1g", 0.5, 0, 0.5], ["Tl", "1e", 0.5, 0.5, 0], ["Cl", "2m", 0.2591, 0, 0.7478], ["Cl", "2n", 0.2641, 0.5, 0.2594]], "relaxed_in": "r²SCAN+rVV10", "starting_structure": "a calculated one from the Alexandria database"}, "values": {"sites": {"Cs": {"Vzz_1e21_V_per_m2": -2.05, "asymmetry": 0.6, "isotope": "133Cs", "quadrupole_coupling_size_MHz": 0.17, "highest_NQR_line_MHz": 0.035}, "Rb1": {"Vzz_1e21_V_per_m2": -1.05, "asymmetry": 0.33, "isotope": "87Rb", "quadrupole_coupling_size_MHz": 3.37, "highest_NQR_line_MHz": 1.72}, "Rb2": {"Vzz_1e21_V_per_m2": 1.07, "asymmetry": 0.36, "isotope": "87Rb", "quadrupole_coupling_size_MHz": 3.44, "highest_NQR_line_MHz": 1.76}, "Tl": {"Vzz_1e21_V_per_m2": -1.57, "asymmetry": 0.89}, "Cl1": {"Vzz_1e21_V_per_m2": -2.22, "asymmetry": 0.07, "Vzz_axis": "along its bonds to Cs and Rb", "isotope": "35Cl", "quadrupole_coupling_size_MHz": 4.39, "highest_NQR_line_MHz": 2.19}, "Cl2": {"Vzz_1e21_V_per_m2": 2.29, "asymmetry": 0.03, "Vzz_axis": "along its bonds to Rb and Tl", "isotope": "35Cl", "quadrupole_coupling_size_MHz": 4.52, "highest_NQR_line_MHz": 2.26}}}, "ground_state": {"method": "r²SCAN+rVV10", "program": "dft", "energy_above_hull_meV_per_atom": 31, "magnetic_order": "none"}, "notes_on_the_results": {"notes": ["By Löwdin's projections, Cl1's p orbital along the axis of Vzz holds 1.89 electrons, and the two across it 1.87 each on average; Cl2's p orbital along the axis of Vzz holds 1.86 electrons, and the two across it 1.89 each on average. These counts move charge from anions to cations, so they compare only between sites with like neighbours, and to about 0.03 electron. In our tests an imbalance of under 0.2 electron followed the gradient poorly.", "Where the asymmetry is near 1, Vzz's sign and axis say little."]}, "run_times": {"this_property": ["r²SCAN+rVV10 single point with electric field gradients (8 atoms, 128 k-points): 35 s on 4 vCPUs (Intel Xeon).", "r²SCAN+rVV10 single point (8 atoms, 128 k-points): 49 s on 4 vCPUs (Intel Xeon).", "Together these used 5.6 vCPU-minutes."]}}